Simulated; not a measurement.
{"formula": "ZrGa2Al3", "space_group": "C2/c", "property": "Bader charges", "method": {"name": "r²SCAN, with Bader's analysis of the density", "program": "our DFT code", "known_error": "In our tests on over 100 crystals, our DFT code's and VASP's mean charges of an element differed by 0.01 e in the median, and by about 0.3 e at most, in perchlorates, where our DFT code's match a calculation with all the electrons."}, "notes": ["Sites are numbered by element in the order of the structure's list, and are given only where an element's atoms differ by 0.05 e or more.", "A Bader charge is not an oxidation state: in a salt it's usually smaller, and in an alloy it also counts how the atoms share the space.", "Our own script averages the atoms' charges, and gives any maximum of the density on a bond between two like atoms of a non-metal or metalloid to those atoms.", "Electrons between the atoms, as in an electride, count as an atom's unless the density has a maximum there."], "structure": {"cell": {"a": 5.603, "b": 9.3, "c": 7.799, "beta": 90.47}, "sites": [["Zr", "4e", 0, 0.1313, 0.25], ["Ga", "8f", 0.244, 0.3752, 0.4177], ["Al", "4e", 0, 0.616, 0.25], ["Al", "8f", 0.2498, 0.3739, 0.0851]], "relaxed_in": "r²SCAN", "starting_structure": "a calculated one from the Alexandria database"}, "values": {"mean_charges_e": {"Zr": 1.07, "Ga": -1.03, "Al": 0.33}, "charges_of_unlike_sites_e": {"Al1": 0.16, "Al2": 0.41}, "mean_basin_volumes_Å3": {"Zr": 15.7, "Ga": 20.8, "Al": 14.8}}, "ground_state": {"method": "r²SCAN", "program": "our DFT code", "energy_above_hull_meV_per_atom": 86, "magnetic_order": "none"}, "run_times": {"this_property": ["Our DFT code, r²SCAN single point with Bader charges (12 atoms, 420 k-points): 14 s on 16 vCPUs (AMD EPYC)."]}}